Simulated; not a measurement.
{"formula": "K3SmGa3B12S12I", "space_group": "P6_322", "property": "relaxed structure and ground state", "method": {"name": "r²SCAN+D3", "program": "our DFT code", "in_general": "The crystal is relaxed with density functional theory in our DFT code, a plane-wave PAW code, using r²SCAN+D3, with spin. That is r²SCAN, a meta-GGA functional, with the D3(BJ) correction for dispersion forces. DFT starts from a learned potential's guess (PET-MAD or PET-OMat) where that lies near the starting structure, and from the starting structure too where the guess goes far. A few collinear magnetic orders are tried wherever a moment survives, and the relaxation keeps the starting symmetry unless such an order lowers it. All this is at 0 K, for perfectly ordered crystals, without zero-point energy, spin–orbit coupling or a Hubbard U. D3 adds an attraction between pairs of atoms, whose strength goes by their elements and their numbers of neighbours. It is used with Becke–Johnson damping and without its three-body term. D4 has one, but its pair terms differ too, since they depend on charges and have other fitted numbers. In the binding between layers, chains or molecules, that difference outweighed the triples in about half of 38 crystals that we compared. For some elements the pairs' strength can change abruptly with the number of neighbours, which put steps of up to 75 meV per atom in the energies of their measured crystals as we scaled the cells. Such steps turned up with Cr, Mn, Fe, Co, Ni, Ge, Mo, Tc, Ru, Pd, In, Sn, W, Re, Tl and Pb, though seldom with some of them.", "caveats": ["Sm's empty 4f level may really lie below the conduction band, and narrow the gap.", "Holding 4f in the core leaves false steps in formation energy. Beyond La's own error against measurement, our sesquioxides in plain r²SCAN are bound too weakly by 0.4 eV for each Pr, 0.25 for Nd and 0.1 for Sm, and too strongly by up to 0.1 for Tb to Er and 0.2 for Tm.", "The steps are smaller in alloys. The energy above competing phases mostly cancels these steps. A frozen 4f shell overstates the lanthanides' contraction. In our r²SCAN tests against measured cells, insulators' volumes were typically 2% too large with Pr or Nd and 1 to 2% too small with Dy to Tm, against 0.5% too large with Y, La or Lu.", "Spin–orbit coupling, which is left out, may narrow this gap. In our tests on 207 iodides, pooled over methods from PBE and r²SCAN to hybrids and G₀W₀, it took 0.2 eV off the gap in the median, and up to 0.5.", "Our PAW files hold the 4f electrons of Sm in the core, as those of a trivalent ion, so its 4f moments and levels are left out unless a method treats that shell by name."]}, "notes": ["Sm is calculated as trivalent, with its 4f electrons held in the core, so their moment and levels are left out. Its PAW file is pslibrary's, regenerated by Quantum ESPRESSO 7.5's atomic code with an added f projector that was set by agreement with VASP.", "Holding 4f in the core leaves false steps in formation energy. Beyond La's own error against measurement, our sesquioxides in plain r²SCAN are bound too weakly by 0.4 eV for each Pr, 0.25 for Nd and 0.1 for Sm, and too strongly by up to 0.1 for Tb to Er and 0.2 for Tm. Gd's and Lu's, with 4f in the valence, are 0.15 and 0.2 too weak on that scale. The steps are smaller in alloys. The energy above competing phases mostly cancels these steps. A frozen 4f shell overstates the lanthanides' contraction. In our r²SCAN tests against measured cells, insulators' volumes were typically 2% too large with Pr or Nd and 1 to 2% too small with Dy to Tm, against 0.5% too large with Y, La or Lu. Sm's empty 4f level may really lie below the conduction band, and narrow the gap."], "structure": {"cell": {"a": 12.813, "c": 9.278}, "sites": [["K", "6g", 0.7834, 0, 0], ["Sm", "2c", "1/3", "2/3", 0.25], ["Ga", "6g", 0.4594, 0, 0], ["B", "12i", 0.2036, 0.5355, 0.7841], ["B", "12i", 0.2523, 0.5882, 0.6062], ["S", "12i", 0.0656, 0.3906, 0.8208], ["S", "12i", 0.1583, 0.5054, 0.4465], ["I", "2b", 0, 0, 0.25]], "relaxed_in": "r²SCAN+D3", "starting_structure": "a measured one from the Crystallography Open Database", "before_relaxation": {"space_group": "P6_322", "cell": {"a": 12.921, "c": 9.318}, "sites": [["K", "6g", 0.7851, 0, 0], ["Sm", "2c", "1/3", "2/3", 0.25], ["Ga", "6g", 0.4618, 0, 0], ["B", "12i", 0.2034, 0.5358, 0.7832], ["B", "12i", 0.2504, 0.5879, 0.6062], ["S", "12i", 0.0645, 0.393, 0.8205], ["S", "12i", 0.1592, 0.5067, 0.4459], ["I", "2b", 0, 0, 0.25]]}}, "values": {"volume_Å3_per_atom": 20.61, "density_g_per_cm3": 2.81, "formation_energy_eV_per_atom": -0.933, "band_gap_eV": 2.78, "least_direct_gap_eV": 2.78, "magnetic_order_without_4f_moments": "none"}, "measured": ["Measured at an unlisted temperature: a = 12.921 Å and c = 9.318 Å (Guo et al., Chemical Communications, 2009; COD 7104623). The relaxed volume is 2.1% smaller. In the measured cell, the relaxed fractional coordinates put every atom within 0.04 Å of its measured place."], "notes_on_the_results": {"notes": ["Relaxed K₃SmGa₃B₁₂S₁₂I: space group P6_322, 64 atoms in the primitive cell, 20.61 Å³ per atom, 2.81 g/cm³", "Neighbours: K has 6 S (2 at 3.25, 2 at 3.56 and 2 at 3.97 Å) and 2 I at 3.62 Å. Sm has 6 S at 2.83 Å [SmS₆ octahedron, angles 83 to 101°]. Ga has 4 S (2 at 2.23 and 2 at 2.34 Å) [GaS₄ tetrahedron, angles 102 to 117°]. B1 and B2 have 5 B at 1.76 to 1.81 Å and 1 S at 1.85 to 1.87 Å. S1 has 1 B at 1.85 Å, 1 Ga at 2.23 Å (B–S–Ga 96°) and 2 K at 3.56 and 3.97 Å. S2 has 1 B at 1.87 Å, 1 Ga at 2.34 Å (B–S–Ga 96°), 1 Sm at 2.83 Å and 1 K at 3.25 Å. I has 6 K at 3.62 Å. The shortest K–B distance is 4.32 Å.", "Formation energy: −0.933 eV per atom, from bcc K (space group Im-3m), rhombohedral Sm (space group R-3m), α-Ga (space group Cmce), α-rhombohedral B (space group R-3m), orthorhombic S₈ (space group Fddd) and solid I₂ (space group Cmce).", "Magnetism: no moments survive from a start with parallel spins. Sm's 4f moment is left out, since its 4f electrons are held in the core.", "Band gap (r²SCAN+D3): 2.78 eV, direct, at Γ. Spin–orbit coupling, which is left out, may narrow this gap. In our tests on 207 iodides, pooled over methods from PBE and r²SCAN to hybrids and G₀W₀, it took 0.2 eV off the gap in the median, and up to 0.5."]}, "run_times": {"this_calculation": ["The learned potential PET-OMat, first guess at the structure, which DFT may not use (64 atoms): 14 s on 4 vCPUs (Intel Xeon).", "Our DFT code, r²SCAN+D3 single point, 2 runs (64 atoms): 21 s (12 k-points, spin-polarised) and 34 s (36 k-points) on 16 vCPUs (AMD EPYC).", "Our DFT code, r²SCAN+D3 relaxation (64 atoms, 12 k-points, 5 steps): 64 s on 16 vCPUs (Intel Xeon).", "Our DFT code, r²SCAN+D3 single point with band energies, 2 runs (64 atoms, 12 k-points): 16 s (bands at 3 k-points) and 50 s (bands at 28 k-points) on 16 vCPUs (AMD EPYC).", "s-dftd3, D3 dispersion energies at several volumes (64 atoms): 2 s on 4 vCPUs (Intel Xeon).", "Together these used 50 vCPU-minutes."]}}